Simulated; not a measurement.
{"formula": "ZnS", "space_group": "P6_3mc", "property": "point defect", "of": {"defect": "S vacancy"}, "method": {"name": "r²SCAN supercell at one k-point, searched from several starting structures in PBEsol, corrected for its size, and set against HSE06's band edges, with the energies of the states that are stable or nearly so from a larger supercell of 96 atoms", "program": "VASP 6.6.1, with our DFT code for the band edges and the permittivity, and pydefect 0.10.1 for the correction", "known_error": "Seven anion vacancies' levels were 0.6 eV from measured ones on average; formation energies were 0.5 eV off for Schottky and Frenkel pairs, nearly all in halides, and a like calculation of neutral oxygen vacancies was 0.8 eV off; those tests had no larger supercell."}, "notes": ["Charges from +2 to −4 were calculated, in a supercell of 48 atoms whose images lie 9.8 Å apart. There, at one mean-value k-point, away from Γ, VASP relaxed 19 defect structures with PBEsol, and then, with r²SCAN, the best at each charge that the defect held. A relaxation stops, often at its first step in the second functional, once it is predicted to gain under 4 meV more in the first or 8 meV in the second, and that gain is counted. One that runs out of steps may have up to 50 meV left. The size correction (after Kumagai and Oba) uses a static permittivity of 8.2 to 8.8 by axis.", "The remaining notes are on the crystal's structure and ground state.", "The gap in r²SCAN is typically 20 to 30% too narrow, by our tests."], "caution": "Some of these results are doubtful; see the notes after them.", "structure": {"cell": {"a": 3.806, "c": 6.245}, "sites": [["Zn", "2b", "1/3", "2/3", 0], ["S", "2b", "1/3", "2/3", 0.3743]], "relaxed_in": "r²SCAN", "starting_structure": "a measured one from the Crystallography Open Database"}, "values": {"host_band_gap_eV": 3.44, "stable_charges": [2, 0, -2], "further_charges_may_be_stable": true, "transition_levels": [{"charges": "+2/0", "above_valence_band_eV": 1.57, "below_conduction_band_eV": 1.86}, {"charges": "0/-2", "above_valence_band_eV": 3.03, "below_conduction_band_eV": 0.41}], "formation_energy_with_fermi_level_at_valence_band_top_eV": {"+2": -1.06, "+1": 0.9, "0": 2.08, "-1": 5.11, "-2": 8.13, "-3": 12.4}, "formation_energy_with_fermi_level_in_mid_gap_eV": 2.08, "growth_for_these_energies": {"favours_the_defect": "most", "chemical_potentials_from_elements_at_0_K_eV": {"S": -1.96}, "in_equilibrium_with": ["elemental Zn"]}, "opposite_growth": {"chemical_potentials_from_elements_at_0_K_eV": {"S": 0.0}, "in_equilibrium_with": ["elemental S"], "adds_to_formation_energy_eV": 1.96}, "capture_of_a_carrier": {"charge_before": 1, "captures": "hole", "zero_phonon_line_eV": 1.96, "relaxation_energy_eV": 1.14, "mean_phonon_energy_meV": 16, "huang_rhys_factor": 68.9, "classical_barrier_to_nonradiative_capture_eV": 0.15, "emission_peak_if_radiative_eV": 0.83, "emission_width_at_300_K_eV": 0.58}}, "ground_state": {"method": "r²SCAN", "program": "our DFT code", "energy_above_hull_meV_per_atom": 0, "magnetic_order": "none"}, "notes_on_the_results": {"notes": ["Aligned by the mean electrostatic potential, HSE06's valence-band top lies 0.46 eV below r²SCAN's, and its conduction-band bottom 0.20 eV above r²SCAN's, whose gap is 2.78 eV with the supercell's settings. Unless it is said below, a deep level stays put while those edges move, so its depth changes by that edge's shift.", "With r²SCAN, VASP also relaxed the states that are stable or nearly so in a larger supercell, of 96 atoms whose images lie 12.5 Å apart, and corrected them likewise. That changed their energies by +0.06 eV at +2, +0.01 eV at +1, −0.01 eV at 0, +0.02 eV at −1 and +0.08 eV at −2. The results include those changes, while the structures, the relaxation that follows a capture and any other state's energy are the first cell's. Counting from the valence-band top, the first cell alone gave (+2/0) at 1.61 eV; (0/−2) at 2.98 eV.", "The level (+2/0) takes more than one electron at once (negative U), and there the charge +1 lies 0.39 eV higher. The level (0/−2) takes more than one electron at once, but there the charge −1 lies 0.00 eV higher, so near that a negative U isn't shown.", "At a charge of +2, its 4 nearest Zn (at first 2.33 Å away) move about 0.6 Å outwards. At a charge of 0, its 4 nearest Zn (at first 2.33 Å away) move by up to 0.6 Å outwards and 0.5 Å inwards. At a charge of −2, its 4 nearest Zn (at first 2.33 Å away) move by 0.3 to 0.6 Å inwards.", "At a charge of +1 the defect can capture a hole from the valence-band top, which frees 1.96 eV. The atoms then move, by 7.5 amu^½ Å in mass-weighted distance, and give 1.14 eV to phonons, so the emission peaks at 0.83 eV. Of that relaxation, 0.18 eV is the correction for the cell's size, mostly for the ions' polarisation beyond it. The motion and its forces are only those within the cell. By the forces that set off that motion, the phonons' mean energy is 16 meV, and so the Huang–Rhys factor is 69. That makes the band 0.32 eV wide at half its height in the cold, and 0.58 eV at 300 K. The two states' parabolas cross 0.15 eV up, which is the classical barrier to capture without light. Any error in HSE06's gap passes into these energies. This capture is at the level (+2/+1), 1.96 eV above the valence-band top and 1.47 eV below the conduction-band bottom. That isn't among the levels above, since the state at a charge of +1 misses being stable by 0.39 eV where it comes nearest. In that state, with one unpaired electron and 42% of the atoms' spin on three Zn, its 4 nearest Zn (at first 2.33 Å away) move by up to 0.3 Å outwards. Stiff modes rule the phonons' mean energy, so the Huang–Rhys factor is a lower bound. In our tests in GaN, this method's emission peaks were 0.15 to 0.9 eV too low.", "With the Fermi level at the valence-band top, the formation energy is 16.86 eV at a charge of −4. By these runs that charge is never stable, and in a larger cell the defect may not keep it.", "With the Fermi level less than 0.53 eV above the valence-band top its energy is below zero, so it would form until it had pushed the Fermi level back.", "The size correction reaches 2.4 eV in the first supercell, so the energy at a charge of −3 is less sure. HSE06 often makes so wide a gap too narrow, by a few tenths of an eV or, in the widest, by over 2 eV, so levels may lie further from one edge or both than is given, and one just inside the true gap may be missed. The edges' error also passes into the formation energies of charged states, and of those with a shallow or localised carrier.", "Another form of this crystal is 3 meV per atom lower, so this one may be unstable to a distortion that this supercell can't hold."]}, "run_times": {"this_property": ["Our DFT code, r²SCAN single point (4 atoms, 144 k-points): 4 s on 4 vCPUs (Intel Xeon 6975P-C).", "Our DFT code, HSE06 single point (4 atoms, 144 k-points): 5 s on 16 vCPUs (AMD EPYC).", "Our DFT code, r²SCAN single point with band energies (4 atoms, 320 k-points, bands at 4 k-points): 2 s on 4 vCPUs (AMD EPYC 9R45).", "Our DFT code, r²SCAN DFPT Γ-point phonons, permittivity and Born charges with their ground state (4 atoms, 245 k-points, further k-points of its own for the field's response): 39 s on 4 vCPUs (Intel Xeon Platinum 8488C).", "pydefect, finite-size charge corrections, 28 runs: 1 to 3 s each on 4 vCPUs, summing to 60 s.", "Its runs, timed or not, include those on the perfect crystal, and any on an element, but not those behind its hull of competing phases."]}}